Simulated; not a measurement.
{"series": "Ions by the loss of I from SiHIₙ, in the gas", "what_changes": "the number of I ligands, n", "about": "These values are gathered from the members' own records, and the series may have further members that aren't given here. A pair of members is compared in the methods that have both. The methods disagree on it if two put it in opposite orders, each by more than any stated margin, and it's otherwise too close to tell if one is within that margin. Signs are counted likewise. A percentage is null where the mean size is within the margin. Agreement between methods doesn't show that they're right.", "quantities": [{"quantity": "the threshold at 0 K of dissociative attachment, with the electron on what is lost, in eV", "methods_and_checks": ["A threshold is the least energy that an electron has to bring for the parts at rest, with no barrier or resonance calculated, and a negative one means that the step gives out energy. Single points in PySCF, in a triple-zeta basis with diffuse functions (quadruple zeta for CCSD(T)), on ωB97X-D3(BJ) structures, with a shared spin–orbit shift and, unless the value is vertical, zero-point energy. A member may never have been made. Each ion has the lowest form that any start reached. Other isomers weren't searched for, and may lie lower. Thresholds of attachment aren't checked against measurements."], "members": [{"member": "e⁻ + SiHI → SiH + I⁻", "ωB97M-V": 0.06, "PBE0-D3(BJ)": 0.08, "r²SCAN-D4": 0.03, "B2GP-PLYP-D3(BJ)": 0.07, "CCSD(T)": 0.0}, {"member": "e⁻ + SiHI2 → SiHI + I⁻", "ωB97M-V": -1.2, "PBE0-D3(BJ)": -0.83, "r²SCAN-D4": -0.79, "B2GP-PLYP-D3(BJ)": -0.94, "CCSD(T)": -1.13}], "agreement": {"margin": 0.05, "all methods": {"on_each_member's_sign": {"agree": 1, "disagree": 0, "too_close_to_tell": 1}, "on_each_pair's_order": {"agree": 1, "disagree": 0}}, "PBE0-D3(BJ) against ωB97M-V": {"on_each_member's_sign": {"agree": 2, "disagree": 0}, "on_each_pair's_order": {"agree": 1, "disagree": 0}, "mean_difference": 0.195, "mean_absolute_difference_as_percent_of_the_mean_size": 31.0, "mean_absolute_difference_in_changes_between_members_as_percent_of_their_mean_size": 27.8}, "r²SCAN-D4 against ωB97M-V": {"on_each_member's_sign": {"agree": 1, "disagree": 0, "too_close_to_tell": 1}, "on_each_pair's_order": {"agree": 1, "disagree": 0}, "mean_difference": 0.19, "mean_absolute_difference_as_percent_of_the_mean_size": 34.9, "mean_absolute_difference_in_changes_between_members_as_percent_of_their_mean_size": 34.9}, "B2GP-PLYP-D3(BJ) against ωB97M-V": {"on_each_member's_sign": {"agree": 2, "disagree": 0}, "on_each_pair's_order": {"agree": 1, "disagree": 0}, "mean_difference": 0.135, "mean_absolute_difference_as_percent_of_the_mean_size": 21.4, "mean_absolute_difference_in_changes_between_members_as_percent_of_their_mean_size": 19.8}, "CCSD(T) against ωB97M-V": {"on_each_member's_sign": {"agree": 1, "disagree": 0, "too_close_to_tell": 1}, "on_each_pair's_order": {"agree": 1, "disagree": 0}, "mean_difference": 0.005, "mean_absolute_difference_as_percent_of_the_mean_size": 10.3, "mean_absolute_difference_in_changes_between_members_as_percent_of_their_mean_size": 10.3}}}, {"quantity": "the threshold at 0 K of dissociative ionisation, in eV", "methods_and_checks": ["A threshold is the least energy that an electron has to bring for the parts at rest, with no barrier or resonance calculated, and a negative one means that the step gives out energy. Single points in PySCF, in a triple-zeta basis with diffuse functions (quadruple zeta for CCSD(T)), on ωB97X-D3(BJ) structures, with a shared spin–orbit shift and, unless the value is vertical, zero-point energy. A member may never have been made. Each ion has the lowest form that any start reached. Other isomers weren't searched for, and may lie lower. The check that follows covers only the members that are marked as within it. On 16 measured thresholds of dissociative ionisation (of halomethanes, three hydrides and three carbonyls), ωB97M-V is off by a mean of 0.25 eV (2.1%), which passes the limit of 3% that was set beforehand, as do its trends."], "members": [{"member": "e⁻ + SiHI → SiH⁺ + I + 2 e⁻", "ωB97M-V": 10.71, "PBE0-D3(BJ)": 11.13, "r²SCAN-D4": 11.24, "B2GP-PLYP-D3(BJ)": 10.85, "CCSD(T)": 10.86}, {"member": "e⁻ + SiHI2 → SiHI⁺ + I + 2 e⁻", "ωB97M-V": 10.53, "PBE0-D3(BJ)": 10.78, "r²SCAN-D4": 10.76, "B2GP-PLYP-D3(BJ)": 10.61, "CCSD(T)": 10.58}], "agreement": {"margin": 0.05, "all methods": {"on_each_member's_sign": {"agree": 2, "disagree": 0}, "on_each_pair's_order": {"agree": 1, "disagree": 0}}, "PBE0-D3(BJ) against ωB97M-V": {"on_each_member's_sign": {"agree": 2, "disagree": 0}, "on_each_pair's_order": {"agree": 1, "disagree": 0}, "mean_difference": 0.335, "mean_absolute_difference_as_percent_of_the_mean_size": 3.2, "mean_absolute_difference_in_changes_between_members_as_percent_of_their_mean_size": 94.4}, "r²SCAN-D4 against ωB97M-V": {"on_each_member's_sign": {"agree": 2, "disagree": 0}, "on_each_pair's_order": {"agree": 1, "disagree": 0}, "mean_difference": 0.38, "mean_absolute_difference_as_percent_of_the_mean_size": 3.6, "mean_absolute_difference_in_changes_between_members_as_percent_of_their_mean_size": 166.7}, "B2GP-PLYP-D3(BJ) against ωB97M-V": {"on_each_member's_sign": {"agree": 2, "disagree": 0}, "on_each_pair's_order": {"agree": 1, "disagree": 0}, "mean_difference": 0.11, "mean_absolute_difference_as_percent_of_the_mean_size": 1.0, "mean_absolute_difference_in_changes_between_members_as_percent_of_their_mean_size": 33.3}, "CCSD(T) against ωB97M-V": {"on_each_member's_sign": {"agree": 2, "disagree": 0}, "on_each_pair's_order": {"agree": 1, "disagree": 0}, "mean_difference": 0.1, "mean_absolute_difference_as_percent_of_the_mean_size": 0.9, "mean_absolute_difference_in_changes_between_members_as_percent_of_their_mean_size": 55.6}}}, {"quantity": "the threshold at 0 K of dissociative attachment, with the electron on what remains, in eV", "methods_and_checks": ["A threshold is the least energy that an electron has to bring for the parts at rest, with no barrier or resonance calculated, and a negative one means that the step gives out energy. Single points in PySCF, in a triple-zeta basis with diffuse functions (quadruple zeta for CCSD(T)), on ωB97X-D3(BJ) structures, with a shared spin–orbit shift and, unless the value is vertical, zero-point energy. A member may never have been made. Each ion has the lowest form that any start reached. Other isomers weren't searched for, and may lie lower. Thresholds of attachment aren't checked against measurements."], "members": [{"member": "e⁻ + SiHI → SiH⁻ + I", "ωB97M-V": 1.86, "PBE0-D3(BJ)": 1.71, "r²SCAN-D4": 1.57, "B2GP-PLYP-D3(BJ)": 1.84, "CCSD(T)": 1.69}, {"member": "e⁻ + SiHI2 → SiHI⁻ + I", "ωB97M-V": 0.32, "PBE0-D3(BJ)": 0.54, "r²SCAN-D4": 0.54, "B2GP-PLYP-D3(BJ)": 0.53, "CCSD(T)": 0.33}], "agreement": {"margin": 0.05, "all methods": {"on_each_member's_sign": {"agree": 2, "disagree": 0}, "on_each_pair's_order": {"agree": 1, "disagree": 0}}, "PBE0-D3(BJ) against ωB97M-V": {"on_each_member's_sign": {"agree": 2, "disagree": 0}, "on_each_pair's_order": {"agree": 1, "disagree": 0}, "mean_difference": 0.035, "mean_absolute_difference_as_percent_of_the_mean_size": 17.0, "mean_absolute_difference_in_changes_between_members_as_percent_of_their_mean_size": 24.0}, "r²SCAN-D4 against ωB97M-V": {"on_each_member's_sign": {"agree": 2, "disagree": 0}, "on_each_pair's_order": {"agree": 1, "disagree": 0}, "mean_difference": -0.035, "mean_absolute_difference_as_percent_of_the_mean_size": 23.4, "mean_absolute_difference_in_changes_between_members_as_percent_of_their_mean_size": 33.1}, "B2GP-PLYP-D3(BJ) against ωB97M-V": {"on_each_member's_sign": {"agree": 2, "disagree": 0}, "on_each_pair's_order": {"agree": 1, "disagree": 0}, "mean_difference": 0.095, "mean_absolute_difference_as_percent_of_the_mean_size": 10.6, "mean_absolute_difference_in_changes_between_members_as_percent_of_their_mean_size": 14.9}, "CCSD(T) against ωB97M-V": {"on_each_member's_sign": {"agree": 2, "disagree": 0}, "on_each_pair's_order": {"agree": 1, "disagree": 0}, "mean_difference": -0.08, "mean_absolute_difference_as_percent_of_the_mean_size": 8.3, "mean_absolute_difference_in_changes_between_members_as_percent_of_their_mean_size": 11.7}}}]}